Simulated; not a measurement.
{"material": "amorphous SiO₂/largely crystalline HfO₂ with an oxide layer of 50% Ce and 50% Y", "family": "dipole layers between amorphous silica and largely crystalline hafnia", "design": {"dopant": "Y", "codopant": "Ce", "share": 50}, "added_cations_1e14_per_cm2": {"Ce": 3.63, "Y": 3.63}, "method": "Learned potentials made this structure. NEP89 quenched the two films, and PET-MAD relaxed them, and then, with every mass set to 25 u, melted the middle of the stack at 5000 K, held it at 3200 K for 4.5 ps, cooled it to 1400 K in 9 ps and then to 100 K, and relaxed it. r²SCAN at 500 eV (PAW, Γ point, dipole correction) then relaxed it for up to 12 steps, towards 0.12 eV/Å. Atoms tagged 0 stayed where the potentials put them, and those tagged 2 moved as one body. The undoped stacks' and crystalline oxides' values were calculated beforehand in the DFT code, with the same PAW files. A threshold shift is the vacuum step of a blank, which is the same stack with a layer of HfO₂, less this stack's.", "check_against_measurements": "This method missed its check: for six elements, differences between mean shifts were 0.32 V off, where 0.25 was allowed and predicting no change gives 0.44. That supports a large change's direction, and not its size. The other quantities are unchecked. No measured shift was compared for Ce. Measured with Y alone, in other stacks: −0.14 V for 0.1 nm of its oxide, and −0.22 V for 0.7 nm (Zheng et al., IEEE Transactions on Electron Devices, 2022).", "limits": "There is no silicon channel, gate metal or fixed charge, and the layer was put at the interface by hand. The potentials have no explicit long-range electrostatics. PET-MAD's energies favour large dipoles more than r²SCAN's do, so it probably exaggerates differences between layers. The slab's free faces can set its gap. The melt's height is fixed by an assumed volume for each oxide, which the added thickness mostly repeats.", "note": "This is one small glass. Its step scatters from glass to glass by 0.6 to 1.2 V, depending on the layer, so only the mean of many is a prediction. A state's shares are as the DFT code divides it among the atoms, and another division would give other shares.", "zero_of_the_shifts": "The blank only adds HfO₂ to HfO₂, which should shift nothing, yet its vacuum step lies 0.26 ± 0.05 V from that of the stack with no layer, for an unknown cause. So the zero of these shifts is unsure by about that much, and those from the blank were mostly more negative than the measured ones.", "threshold_shift_of_all_cells_V": {"mean": -0.413, "standard_error": 0.062, "cells": 125, "mean_from_the_stack_with_no_layer": -0.145}, "r2SCAN": {"vacuum_step_hafnia_less_silica_eV": -1.128, "slab_gap_eV": 0.249, "highest_filled_state_shares": {"O": 0.93, "Si": 0.0, "Hf": 0.05, "Y": 0.01, "Ce": 0.0}, "lowest_empty_state_shares": {"O": 0.03, "Si": 0.0, "Hf": 0.0, "Y": 0.0, "Ce": 0.96}, "threshold_shift_V": -0.373, "largest_force_left_eV_per_angstrom": 0.108, "dopants": {"Ce": {"effective_coordination_number": 5.3, "oxygen_bond_angstrom": 2.256, "share_of_its_oxygens_on_Si": 0.55, "share_of_its_oxygens_on_Hf": 0.45}, "Y": {"effective_coordination_number": 5.07, "oxygen_bond_angstrom": 2.248, "share_of_its_oxygens_on_Si": 0.58, "share_of_its_oxygens_on_Hf": 0.42}}, "Si_O_Si_bridges": 40, "oxygens_on_one_Si": 17, "O_O_bonds": 0}, "structure_from_the_learned_potentials": {"cell_angstrom": [10.5, 10.5, 29.0], "elements": "O Si O O O O Si O O O Si O O O Si O O Si O Si O Si O O O Si O Si Si O Si Si O O O O Si O O O O O Si O O O O O Si Si Si Si O O O O O O O O Si O O Si Si Si O O Si O Si O O Hf O Hf Hf Hf Hf O Hf O Hf Hf O O Hf O Hf O Hf O Hf O O Hf O O O Hf O Hf O O O O O O O O O O Hf O O O O O O O O O O O Hf Hf Hf O Hf O O Hf O O O O Hf O Hf O Hf O O O O O Y O O O O O Y O O O Y Ce Ce O Ce O Ce Y O O", "tags": "0101000010011010010001010111010000100011110111101101010110111110100100111122112212211212121122221111122122211221212221111222122111121211122221211111111111111111111111", "positions_angstrom": [[2.121, 7.28, 5.059], [6.062, 8.654, 9.792], [10.264, 1.556, 7.794], [7.309, 3.826, 12.021], [2.691, 8.242, 7.549], [8.355, 8.876, 6.614], [4.831, 10.38, 5.943], [0.05, 10.174, 5.834], [5.665, 2.117, 10.937], [6.27, 8.581, 8.182], [0.687, 0.964, 6.571], [3.114, 6.794, 11.858], [3.227, 0.874, 9.724], [10.127, 7.461, 5.431], [2.374, 1.652, 10.91], [0.096, 8.623, 7.846], [5.405, 4.219, 6.209], [5.584, 5.854, 9.957], [1.073, 3.748, 7.399], [0.381, 2.865, 8.554], [3.674, 9.359, 5.365], [1.762, 4.09, 12.47], [3.021, 3.514, 5.536], [7.357, 8.42, 10.792], [0.8, 4.905, 5.076], [6.515, 2.448, 16.242], [7.427, 3.664, 15.818], [5.73, 3.485, 11.815], [0.868, 6.426, 5.643], [5.005, 4.741, 10.992], [1.425, 3.586, 5.824], [3.498, 0.993, 8.166], [4.831, 1.484, 5.469], [4.603, 10.494, 7.536], [5.455, 10.067, 10.229], [6.742, 6.724, 6.452], [9.913, 8.779, 6.384], [4.023, 2.496, 7.768], [5.089, 7.39, 10.148], [1.179, 0.863, 11.729], [0.64, 4.63, 16.779], [8.872, 6.554, 12.089], [6.857, 8.356, 6.696], [0.668, 7.658, 12.25], [1.035, 5.199, 11.438], [1.33, 2.455, 9.775], [9.627, 3.699, 9.211], [1.055, 6.288, 7.262], [1.64, 6.783, 11.292], [7.362, 6.997, 11.63], [1.317, 7.613, 8.152], [0.054, 1.545, 12.643], [0.813, 2.128, 5.421], [2.475, 4.749, 13.699], [2.126, 0.716, 7.313], [0.509, 0.065, 16.478], [3.689, 0.824, 12.034], [6.137, 9.443, 5.7], [10.484, 0.775, 14.088], [1.441, 7.246, 9.726], [1.238, 0.24, 15.056], [9.975, 6.477, 14.489], [5.044, 3.466, 13.274], [5.452, 5.758, 6.823], [5.194, 0.619, 11.424], [3.242, 7.932, 6.031], [4.287, 6.706, 6.216], [2.736, 3.072, 11.675], [4.372, 2.923, 6.225], [5.309, 5.519, 8.429], [9.862, 7.387, 13.162], [7.187, 5.907, 10.35], [4.51, 2.07, 19.674], [7.82, 5.842, 18.532], [2.643, 3.38, 21.919], [4.393, 4.794, 22.405], [4.467, 5.745, 18.82], [9.618, 3.183, 19.698], [4.393, 10.041, 22.419], [6.147, 5.906, 22.125], [6.134, 8.459, 19.853], [9.642, 3.376, 21.924], [0.893, 4.791, 22.405], [2.747, 8.408, 19.804], [4.441, 4.471, 20.375], [2.643, 0.654, 22.123], [9.778, 8.172, 19.843], [4.392, 8.667, 23.89], [0.835, 0.489, 18.513], [7.889, 3.418, 23.878], [2.83, 8.328, 16.27], [1.815, 9.249, 14.771], [9.644, 2.125, 23.507], [2.642, 8.628, 21.935], [4.39, 3.422, 23.876], [0.894, 10.039, 22.419], [8.929, 4.209, 18.087], [2.865, 4.561, 18.373], [9.514, 9.455, 18.292], [1.19, 5.864, 18.136], [6.338, 9.698, 18.193], [7.895, 4.792, 22.409], [0.893, 6.226, 23.936], [7.832, 9.803, 20.33], [4.394, 0.983, 23.936], [6.14, 3.381, 21.921], [6.141, 8.629, 21.936], [9.622, 1.592, 18.268], [7.86, 7.293, 19.992], [0.894, 0.981, 23.937], [0.896, 3.42, 23.876], [0.379, 3.184, 12.819], [2.643, 7.372, 23.515], [4.41, 9.784, 20.167], [7.899, 6.225, 23.939], [9.643, 0.648, 22.128], [6.145, 0.654, 22.125], [0.91, 9.758, 20.208], [0.816, 4.5, 20.035], [2.42, 1.324, 14.85], [0.855, 1.987, 20.0], [9.644, 5.904, 22.121], [9.641, 8.625, 21.934], [4.393, 6.227, 23.935], [6.232, 3.174, 19.813], [7.892, 10.039, 22.421], [6.144, 2.129, 23.506], [1.118, 7.241, 19.903], [2.562, 3.114, 19.744], [5.991, 7.106, 18.197], [4.245, 7.186, 15.346], [2.644, 2.13, 23.505], [1.107, 7.393, 16.674], [2.642, 5.906, 22.12], [7.875, 4.566, 20.316], [7.758, 9.394, 15.709], [8.007, 0.451, 18.684], [7.894, 0.98, 23.941], [9.645, 7.372, 23.515], [0.893, 8.667, 23.89], [6.145, 7.375, 23.516], [6.668, 1.843, 17.799], [7.888, 8.666, 23.892], [7.984, 6.649, 16.505], [2.474, 1.699, 18.157], [6.727, 1.3, 15.084], [4.282, 5.927, 13.411], [4.846, 2.452, 16.22], [7.863, 1.965, 20.068], [2.553, 9.581, 18.086], [4.431, 9.828, 16.141], [9.731, 6.693, 18.4], [8.02, 0.147, 13.714], [4.438, 7.219, 20.233], [6.293, 6.853, 12.802], [3.097, 7.096, 18.076], [9.277, 4.781, 15.859], [9.142, 4.096, 11.17], [4.362, 0.634, 18.026], [6.019, 0.217, 12.773], [4.455, 1.438, 14.302], [9.03, 1.554, 12.164], [6.222, 8.194, 16.205], [9.705, 8.245, 16.122], [9.211, 8.772, 13.653], [6.084, 4.568, 18.354]]}, "structure_after_r2SCAN": {"cell_angstrom": [10.5, 10.5, 29.0], "elements": "O Si O O O O Si O O O Si O O O Si O O Si O Si O Si O O O Si O Si Si O Si Si O O O O Si O O O O O Si O O O O O Si Si Si Si O O O O O O O O Si O O Si Si Si O O Si O Si O O Hf O Hf Hf Hf Hf O Hf O Hf Hf O O Hf O Hf O Hf O Hf O O Hf O O O Hf O Hf O O O O O O O O O O Hf O O O O O O O O O O O Hf Hf Hf O Hf O O Hf O O O O Hf O Hf O Hf O O O O O Y O O O O O Y O O O Y Ce Ce O Ce O Ce Y O O", "tags": "0101000010011010010001010111010000100011110111101101010110111110100100111122112212211212121122221111122122211221212221111222122111121211122221211111111111111111111111", "positions_angstrom": [[2.121, 7.28, 5.059], [6.045, 8.711, 9.773], [10.264, 1.556, 7.794], [7.316, 3.91, 11.932], [2.691, 8.242, 7.549], [8.355, 8.876, 6.614], [4.831, 10.38, 5.943], [0.05, 10.174, 5.834], [5.659, 2.205, 10.866], [6.27, 8.581, 8.182], [0.687, 0.964, 6.571], [3.134, 6.976, 11.871], [3.215, 0.912, 9.72], [10.127, 7.461, 5.431], [2.41, 1.738, 10.901], [0.096, 8.623, 7.846], [5.405, 4.219, 6.209], [5.587, 5.924, 9.936], [1.073, 3.748, 7.399], [0.381, 2.865, 8.554], [3.674, 9.359, 5.365], [1.834, 4.221, 12.434], [3.021, 3.514, 5.536], [7.361, 8.481, 10.726], [0.8, 4.905, 5.076], [6.582, 2.749, 16.059], [7.458, 3.988, 15.61], [5.725, 3.564, 11.76], [0.868, 6.426, 5.643], [4.996, 4.839, 10.994], [1.425, 3.586, 5.824], [3.498, 0.993, 8.166], [4.831, 1.484, 5.469], [4.603, 10.494, 7.536], [5.439, 10.13, 10.204], [6.742, 6.724, 6.452], [9.913, 8.779, 6.384], [4.023, 2.496, 7.768], [5.072, 7.446, 10.131], [1.212, 0.977, 11.734], [0.717, 5.047, 16.575], [8.919, 6.594, 11.996], [6.857, 8.356, 6.696], [0.678, 7.836, 12.16], [1.08, 5.329, 11.431], [1.333, 2.515, 9.777], [9.621, 3.713, 9.217], [1.055, 6.288, 7.262], [1.669, 6.913, 11.286], [7.4, 7.076, 11.572], [1.317, 7.613, 8.152], [0.085, 1.731, 12.568], [0.813, 2.128, 5.421], [2.565, 4.887, 13.647], [2.126, 0.716, 7.313], [0.64, 0.343, 16.37], [3.699, 0.943, 12.005], [6.137, 9.443, 5.7], [10.446, 0.954, 14.0], [1.474, 7.283, 9.712], [1.289, 0.554, 14.924], [9.934, 6.912, 14.418], [5.086, 3.506, 13.229], [5.452, 5.758, 6.823], [5.191, 0.708, 11.374], [3.242, 7.932, 6.031], [4.287, 6.706, 6.216], [2.769, 3.187, 11.619], [4.372, 2.923, 6.225], [5.309, 5.519, 8.429], [9.812, 7.642, 12.99], [7.195, 5.972, 10.304], [4.648, 2.459, 19.524], [7.926, 6.222, 18.398], [2.773, 3.779, 21.752], [4.524, 5.193, 22.238], [4.582, 6.135, 18.659], [9.75, 3.57, 19.536], [4.523, 10.44, 22.251], [6.278, 6.305, 21.958], [6.264, 8.853, 19.696], [9.772, 3.775, 21.756], [1.023, 5.19, 22.238], [2.87, 8.777, 19.649], [4.559, 4.86, 20.199], [2.773, 1.053, 21.955], [9.91, 8.561, 19.711], [4.522, 9.066, 23.723], [0.98, 0.883, 18.374], [8.02, 3.817, 23.71], [2.942, 8.716, 16.128], [2.012, 9.648, 14.582], [9.774, 2.524, 23.34], [2.773, 9.027, 21.768], [4.52, 3.821, 23.709], [1.024, 10.438, 22.251], [9.041, 4.602, 17.921], [2.991, 4.94, 18.194], [9.619, 9.841, 18.173], [1.32, 6.218, 17.946], [6.483, 10.078, 18.009], [8.025, 5.191, 22.241], [1.023, 6.625, 23.769], [7.944, 10.2, 20.166], [4.524, 1.382, 23.768], [6.271, 3.78, 21.754], [6.271, 9.028, 21.768], [9.763, 1.976, 18.112], [7.994, 7.684, 19.836], [1.024, 1.38, 23.77], [1.026, 3.819, 23.708], [0.429, 3.353, 12.787], [2.774, 7.772, 23.347], [4.546, 10.175, 19.977], [8.029, 6.624, 23.771], [9.773, 1.048, 21.96], [6.276, 1.053, 21.957], [1.039, 10.14, 20.046], [0.931, 4.894, 19.827], [2.37, 1.731, 14.706], [0.984, 2.379, 19.862], [9.775, 6.303, 21.953], [9.772, 9.024, 21.766], [4.524, 6.626, 23.767], [6.363, 3.572, 19.663], [8.022, 10.438, 22.253], [6.274, 2.528, 23.338], [1.236, 7.62, 19.723], [2.698, 3.5, 19.579], [6.098, 7.507, 18.051], [4.37, 7.524, 15.245], [2.774, 2.529, 23.337], [1.254, 7.752, 16.478], [2.772, 6.305, 21.953], [8.002, 4.954, 20.148], [7.941, 9.623, 15.496], [8.133, 0.853, 18.532], [8.024, 1.379, 23.773], [9.775, 7.771, 23.347], [1.024, 9.066, 23.723], [6.275, 7.774, 23.349], [6.789, 2.226, 17.639], [8.019, 9.065, 23.724], [8.02, 6.962, 16.39], [2.609, 2.079, 18.023], [6.808, 1.548, 14.975], [4.324, 6.131, 13.394], [4.915, 2.717, 16.083], [7.989, 2.357, 19.908], [2.695, 9.96, 17.928], [4.555, 10.187, 15.97], [9.844, 7.132, 18.184], [8.046, 0.364, 13.551], [4.563, 7.602, 20.083], [6.354, 6.913, 12.759], [3.225, 7.485, 17.917], [9.32, 5.107, 15.705], [9.169, 4.201, 11.147], [4.515, 0.994, 17.913], [6.015, 0.336, 12.724], [4.451, 1.56, 14.25], [9.09, 1.832, 12.004], [6.323, 8.516, 16.042], [9.78, 8.498, 16.217], [9.013, 9.01, 13.086], [6.204, 4.962, 18.193]]}, "run_times": ["melt and quench of 2 cells with the learned potential PET-MAD, 64 runs (166 atoms): 2,122 to 6,489 s each on 4 vCPUs (AMD EPYC, Intel Xeon).", "r²SCAN relaxation, 128 runs (166 atoms): 437 to 18,633 s each on 16 vCPUs (AMD EPYC, Intel Xeon).", "HSE06 single point, 4 runs (166 atoms): 492 to 839 s each on 16 vCPUs (AMD EPYC)."]}